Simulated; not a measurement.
{"formula": "NbB2", "space_group": "P6/mmm", "property": "surface energy and work function", "of": {"face": "(0 0 0 1)", "terminations": ["Nb, with 2 B at 1.66 Å beneath it as cut", "2 B, with Nb at 1.66 Å beneath it as cut"]}, "method": {"name": "r²SCAN on a slab", "program": "dft", "known_error": "In our r²SCAN tests, work functions were 0.2 eV too low on average and up to 0.7 (37 faces of 16 crystals), and five elements' mean surface energies within 21% of measurement; compounds' are untested."}, "notes": ["The surface stress is rough: in our test on one face of a metal, it went from 0.8 to 1.9 N/m with the mesh and the thickness.", "The cut breaks 72.0 Nb–B (2.44 Å) and 12.0 Nb–Nb (3.32 Å) bonds per nm², for the two new faces together.", "The slab's two sides differ, so its energy and stress are their means, and any pair of numbers is in the order of the terminations.", "The slab is bare and stoichiometric. A learned potential (PET-OMat) chose its cut and starting positions, from which r²SCAN relaxed it, with its middle held. A reconstruction may have been missed, and no other thickness was tried."], "values": {"mean_surface_energy_J_per_m2": 2.97, "work_function_eV": [4.5, 6.34], "mean_tensile_surface_stress_averaged_over_directions_N_per_m": 1.5, "outer_atoms_move_out_from_slab_middle_A": [{"Nb": -0.16}, {"B": -0.05}]}, "measured": ["Measured on NbB2 (P6/mmm): work function 4.07 eV (298 K).", "Measured on NbB2 (P6/mmm): work function 4.03 eV (extrapolated to 0 K from linear high-temperature dependence).", "Measured on NbB2 (P6/mmm): work function 3.65 eV (thermionic emission).", "Measured on NbB2 (P6/mmm): work function 3.65 eV (probably effective work function, thermionic emission).", "Measured on NbB2 (P6/mmm): work function 3.65 eV (probably effective work function, type uncertain, thermionic emission)."], "structure": {"cell": {"a": 3.103, "c": 3.322}, "sites": [["Nb", "1a", 0, 0, 0], ["B", "2d", "1/3", "2/3", 0.5]], "relaxed_in": "r²SCAN", "starting_structure": "a calculated one from the Materials Project", "slab": {"atoms": 15, "thickness_A": 16.6, "surface_cell": {"a": 3.1, "b": 3.1, "gamma": 120.0}}}, "ground_state": {"method": "r²SCAN", "program": "dft", "energy_above_hull_meV_per_atom": 0, "magnetic_order": "none"}, "run_times": {"this_property": ["The learned potential PET-OMat, screening and relaxations of candidate slabs, 3 runs (at most 112 atoms): from 25 s (1 face) to 93 s (12 faces) on 16 vCPUs (AMD EPYC), summing to 2.4 min.", "r²SCAN relaxation in a fixed cell, 3 runs (cell with vacuum): from 17 s (15 atoms, 144 k-points, 4 steps) to 2.3 min (24 atoms, 144 k-points, 6 steps) on 16 vCPUs, summing to 4.2 min.", "r²SCAN single point, 2 runs (cell with vacuum): 24 s (24 atoms, 324 k-points) and 41 s (36 atoms, 162 k-points) on 16 vCPUs (AMD EPYC).", "r²SCAN single point, 4 runs: from 2 s (3 atoms, 6,480 k-points) to 22 s (3 atoms, 10,368 k-points) on 4 vCPUs (AMD EPYC), summing to 50 s.", "Together these used 2.1 vCPU-hours.", "These runs were for 3 cuts of its faces together."]}}